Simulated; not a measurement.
{"formula": "LaMgPt2Al", "space_group": "I-4m2", "property": "plasma frequency and Fermi velocity", "method": {"name": "r²SCAN", "program": "The DFT code and BoltzTraP2 26.3.1", "known_error": "In our tests on 28 metals, its plasma frequencies missed the measured ones by 13% in the median and were mostly too high, most of all in the magnets Fe and FeSn, at 1.7 and 2.6 times the measured."}, "notes": ["BoltzTraP2 interpolated the bands from 187 irreducible k-points. The sums over the Fermi surface are at 300 K, without spin–orbit coupling. The plasma frequency is Drude's, unscreened. All electrons are taken to have one mean free path λ, which isn't calculated. Correlations that make electrons heavier are left out."], "values": {"plasma_frequency_eV": 4.73, "rms_fermi_velocity_1e5_m_per_s": 5.74, "resistivity_times_mean_free_path_1e-16_ohm_m2": 13.3, "lowest_plasma_frequency_eV": 4.08, "highest_plasma_frequency_eV": 5.03, "resistivity_times_mean_free_path_along_best_axis_1e-16_ohm_m2": 11.3, "resistivity_times_mean_free_path_along_worst_axis_1e-16_ohm_m2": 20.4}, "structure": {"cell": {"a": 4.143, "c": 11.843}, "sites": [["La", "2a", 0, 0, 0], ["Mg", "2c", 0, 0.5, 0.25], ["Pt", "4e", 0, 0, 0.383], ["Al", "2d", 0, 0.5, 0.75]], "relaxed_in": "r²SCAN", "starting_structure": "a calculated one from the Open Quantum Materials Database"}, "ground_state": {"method": "r²SCAN", "program": "dft", "energy_above_hull_meV_per_atom": 15, "magnetic_order": "none"}, "notes_on_the_results": {"notes": ["The plasma frequency is 5.03 eV in the ab plane and 4.08 along c, with a root mean square of 4.73. On their own k-mesh, these sums have 0.53 states per eV and atom at the Fermi level.", "The resistivity times λ is 11.3 × 10⁻¹⁶ Ω m² in the ab plane and 20.4 along c, with a harmonic mean of 13.3."]}, "run_times": {"this_property": ["r²SCAN single point with band energies, 3 runs (5 atoms, 512 k-points): from 11 s (bands at 87 k-points) to 26 s (bands at 320 k-points) on 4 vCPUs (AMD EPYC), summing to 54 s.", "BoltzTraP2, band interpolation and Boltzmann transport, 2 runs (5 atoms, 5 bands): 7 s (87 irreducible k-points) and 8 s (187 irreducible k-points) on 4 vCPUs (AMD EPYC).", "Together these used 4.6 vCPU-minutes."]}}